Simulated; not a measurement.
{"formula": "SrMn(SeO3)2", "space_group": "P2_1/c", "property": "surface energy and band edges", "of": {"face": "(0 1 0)", "termination": "O, with half a plane of Se at 0.51 Å, O at 0.66 Å and SrO at 2.21 Å beneath it as cut"}, "method": {"name": "r²SCAN+U (U = 1.7 eV on Mn) on a slab, with HSE06 for the band edges that are marked so", "program": "dft", "known_error": "Magnets with a gap are untested, and on ten faces of other crystals ionisation energies were on average 0.8 eV too low in r²SCAN and 0.4 eV off in HSE06, and up to 1.7 and 1.1 too low. No slab in those tests had a U."}, "notes": ["The slab was started in the crystal's magnetic order, and no other was tried at the face.", "The band edges are the crystal's own, and leave out the face's states in the gap.", "The moments are sizes, for each element's outermost atoms, however deep those lie. Each is within a sphere whose radius is about 0.4 of its atom's shortest bond, so a change in that bond at the face changes the value by that alone.", "The cut isn't flat, but goes round some atoms.", "The cut breaks 14.0 Sr–O (2.61 to 2.99 Å) bonds per nm², for the two new faces together.", "With a U, the d or f electrons at a face may have several states, and no other was sought.", "The slab is bare and stoichiometric. A learned potential (PET-OMat) chose its cut and starting positions, from which r²SCAN+U relaxed it, with its middle held. A reconstruction may have been missed.", "The remaining notes are on the crystal's structure and ground state.", "In our tests on oxides, the gap in r²SCAN with a U missed measured ones by 0.5 eV on average, and was about as often too wide as too narrow.", "r²SCAN+U can choose the wrong magnetic order, or give one to a crystal that really has none."], "structure": {"cell": {"a": 4.467, "b": 14.817, "c": 10.333, "beta": 111.58}, "sites": [["Sr", "4e", 0.2054, 0.1167, 0.4621], ["Mn", "4e", 0.0169, 0.1549, 0.7841], ["Se", "4e", 0.1414, 0.6981, 0.4288], ["Se", "4e", 0.4519, -0.0014, 0.2226], ["O", "4e", 0.0742, 0.5114, 0.7246], ["O", "4e", 0.0962, 0.2012, 0.243], ["O", "4e", 0.1273, 0.1998, 0.9893], ["O", "4e", 0.2318, 0.6885, 0.9391], ["O", "4e", 0.3452, 0.5328, 0.1108], ["O", "4e", 0.4608, 0.1157, 0.7623]], "relaxed_in": "r²SCAN+U (U = 1.7 eV on Mn)", "starting_structure": "a measured one from the Crystallography Open Database", "slab": {"atoms": 160, "thickness_A": 29.6, "surface_cell": {"a": 8.93, "b": 10.33, "gamma": 68.4}}}, "values": {"surface_energy_J_per_m2": 0.48, "ionisation_energy_eV": 6.66, "electron_affinity_eV": 2.77, "ionisation_energy_hse06_eV": 7.3, "electron_affinity_hse06_eV": 2.41, "gap_at_face_eV": 3.24, "filled_surface_states_above_valence_top_eV": 0.65, "tensile_surface_stress_averaged_over_directions_N_per_m": -0.3, "outer_atoms_move_out_from_slab_middle_A": {"O": -0.33}, "moment_within_spheres_of_topmost_atoms_μB": {"Mn": 4.11}, "their_moment_within_spheres_in_the_crystal_μB": {"Mn": 4.18}}, "ground_state": {"method": "r²SCAN+U", "program": "dft", "energy_above_hull_meV_per_atom": 0, "magnetic_order": "antiferromagnetic"}, "run_times": {"this_property": ["The learned potential PET-OMat, first guess at the structure, which DFT may not use (80 atoms): 13 s on 4 vCPUs (AMD EPYC).", "The learned potential PET-OMat, screening and relaxations of candidate slabs, 5 runs: from 16 s (at most 96 atoms) to 13 min (at most 200 atoms, 6 faces) on 16 vCPUs, summing to 25 min.", "r²SCAN+U relaxation in a fixed cell, 5 runs (spin-polarised, cell with vacuum): from 93 s (80 atoms, 4 k-points, 6 steps) to 7.3 min (240 atoms, 2 k-points, 6 steps) on 16 vCPUs (AMD EPYC), summing to 23 min.", "r²SCAN+U relaxation in a fixed cell (240 atoms, 4 k-points, spin-polarised, cell with vacuum, 11 steps): 11 min on 32 vCPUs (AMD EPYC).", "r²SCAN+U single point, 12 runs (spin-polarised): from 38 s (80 atoms, 12 k-points) to 12 min (240 atoms, 6 k-points, cell with vacuum) on 16 vCPUs (AMD EPYC), summing to 41 min.", "r²SCAN+U single point with band energies, 4 runs (spin-polarised): from 22 s (80 atoms, 6 k-points, bands at 1 k-point) to 18 min (240 atoms, 6 k-points, bands at 11 k-points, cell with vacuum) on 16 vCPUs (AMD EPYC), summing to 26 min.", "r²SCAN+U single point with band energies (240 atoms, 6 k-points, bands at 14 k-points, spin-polarised, cell with vacuum): 19 min on 32 vCPUs (AMD EPYC).", "HSE06 single point with band energies (80 atoms, 4 k-points, bands at 2 k-points, spin-polarised): 2.6 min on 32 vCPUs (AMD EPYC).", "HSE06 single point, 3 runs (spin-polarised, cell with vacuum): from 6.4 min (80 atoms, 4 k-points) to 15 min (160 atoms, 2 k-points) on 16 vCPUs (AMD EPYC), summing to 36 min.", "Together these used 58 vCPU-hours.", "These runs were for 3 cuts of its faces together."]}}